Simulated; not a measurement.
{"property": "adsorption energy", "adsorbate": "SiCl4", "adsorbate_name": "silicon tetrachloride", "adsorbate_formula": "Cl4Si", "surface": "Ir(111), with a quarter layer of O in fcc hollows (2×2)", "series": ["Adsorption of the chlorosilanes on Ir(111), with a quarter layer of O in fcc hollows (2×2), changing the number of Cl", "Adsorption of the methylchlorosilanes on Ir(111), with a quarter layer of O in fcc hollows (2×2), changing the number of Cl", "Adsorption of the compounds SiX4 on Ir(111), with a quarter layer of O in fcc hollows (2×2), changing the ligands", "Adsorption of the compounds MCl4 on Ir(111), with a quarter layer of O in fcc hollows (2×2), changing the central atom M", "Adsorption of SiCl4 on metals with adsorbed O, changing the metal, with its usual cover of O"], "definition": "The energy of the slab with one adsorbate, less those of the relaxed clean slab and the free adsorbate, so that a negative one means binding. It has no zero-point, thermal or spin–orbit term.", "method": "Plane-wave PAW DFT, with a dipole correction and Gaussian smearing of 0.2 eV, extrapolated to none. r²SCAN+rVV10 relaxed the slabs at a cutoff of 570 eV with a shifted 2×2 mesh, and their energies are single points with a shifted 3×3 mesh. rev-vdW-DF2 and vdW-DF2 each relaxed the lowest structure and its references again, with no search of its own (so a looser form may be lower in it) and with the slab scaled to its own lattice, at 510 eV (570 for vdW-DF2). The free adsorbate is in a box, at Γ with 0.01 eV of smearing. The DFT code's cutoffs are the middle of a smooth edge, and its single points have its search for lower electronic states. The slab's runs have no spin.", "slab": "The slab was cut from the bulk crystal, with 4 atomic layers. The lowest 2 are held at the bulk's places. Its cell has 64 Ir and 4 O, and one adsorbate on one side, which is 0.98 per nm².", "search": "The learned potential PET-MAD with D3 and another learned potential proposed poses from 208 starts and 48 further moves. DFT took a few steps in 12 trials, and went on to relax 5. The search was for the whole molecule, and didn't look for its reactions, whose products may lie much lower. Starts were put in contact, so a barrier may lie between the gas and a structure here.", "known_errors": "This sort of face wasn't checked against measurements. On others r²SCAN+rVV10 mostly bound small adsorbates too strongly, with mean errors of 23% for atoms, radicals and CO on bare metals, 31% for other molecules there and 41% on bare conducting compounds. Against the RPA on its own structures, on Cu, Ru, Mo and TiN, r²SCAN+rVV10 bound molecules more strongly by 0.42 eV on average (44%, in 38 cases), and atoms and radicals by 0.45 eV (12%, in 17). rev-vdW-DF2 did so by 21% and 13%. In 70 random cases, two searches that were at least as thorough as this one differed by over 0.05 eV in five (by up to 1.2 eV, or about 50%), and in a sixth only one of them found a minimum with the molecule whole. So a lower structure is missed in a few per cent or more. In 25 cases, 1.3 to 2 times the area moved the energy by 0.02 eV on average (1%), and 0.19 at most. On ten metallic faces two more held layers moved CO's and O's energies by 0.06 eV on average (2%), and by 0.13 at most. ", "adsorption_energy_eV": {"r²SCAN+rVV10": -0.68, "rev-vdW-DF2": -0.51, "vdW-DF2": -0.46}, "agreement": "The 3 functionals agree on the sign. They span 0.22 eV, or 32% of r²SCAN+rVV10's value.", "lower_product_from_another_start": {"about": "So in r²SCAN+rVV10 the whole adsorbate is at best metastable. The barrier to this wasn't calculated and may be high, and other products may lie lower.", "binding": "It is split into Cl3Si (bonded to the surface's Ir and O) and Cl (bonded to the surface's Ir). Within the adsorbate 1 Si–Cl bond opened. Within the slab 2 Ir–O bonds opened.", "energy_from_the_same_zero_eV": {"r²SCAN+rVV10": -2.17, "rev-vdW-DF2": -1.85, "vdW-DF2": -1.27}}, "log10_of_the_desorption_rate_per_s": {"about": "Only an estimate, which takes the binding energy for the barrier. Its prefactor of 1e16 per second is assumed, and could be off by two or three powers of ten. Each 0.1 eV of error in the energy is about another, and r²SCAN+rVV10 mostly binds too strongly, so the true rate is probably higher, and may lie outside the range. A reaction may come first.", "150 °C": {"r²SCAN+rVV10": 8, "range_over_the_functionals": [8, 11]}, "300 °C": {"r²SCAN+rVV10": 10, "range_over_the_functionals": [10, 12]}}, "in_r²SCAN+rVV10": {"geometry": {"about": "A bond here is a distance within 0.4 Å of the sum of two covalent radii, or 0.3 Å with H.", "binding": "1 of its Cl is bonded to 1 Ir of the surface.", "bonds_to_the_surface": {"adsorbate Cl (which had bonds to 1 Si) to surface Ir": {"ang": [2.7], "bond_index_ICOBI": [0.13]}}, "height_of_its_lowest_Cl_over_the_outermost_O_ang": 1.47, "its_most_changed_bonds_free_and_adsorbed_ang": {"Si–Cl": [[2.022, 2.067], [2.022, 2.013], [2.022, 2.013], [2.022, 2.019]]}, "largest_move_in_the_slab_but_for_H_ang": {"Ir": 0.05}, "shortest_distance_to_its_periodic_images_ang": 7.49}, "parts_of_the_energy_eV": {"straining_the_slab": 0.03, "straining_the_adsorbate": 0.04, "joining_the_two_in_those_shapes": -0.75}, "rVV10's_term_within_the_whole_eV": -0.5, "bader_charges_e": {"net_on_the_adsorbate's_atoms": 0.07, "at_its_closest_bonds_before_and_after": {"adsorbate Cl (which had bonds to 1 Si)": [-0.76, -0.71], "surface Ir": [-0.06, 0.0]}}, "dipole_of_the_free_adsorbate_debye": 0.0, "work_function_clean_and_covered_eV": [5.76, 5.21], "d_band_centre_of_the_clean_site_from_the_fermi_level_eV": {"Ir": -2.27}, "vibrations": {"about": "Harmonic and unscaled. The slab is fixed but for atoms bonded to the adsorbate (unless 6.5 or more times as heavy as their partner), so some modes are partly the slab's. The zero-point change is with all of it fixed. The adsorbed list has only modes with over 12% of their kinetic energy on the adsorbate. Modes against the surface are rough, and those under 100 cm⁻¹ aren't listed.", "free_per_cm": [614, 611, 611, 416, 218, 218, 218, 145, 145], "adsorbed_per_cm": [623, 615, 548, 403, 223, 220, 211, 157, 150], "change_of_zero_point_energy_on_adsorption_eV": 0.01}, "structure": {"about": "In Å, from the slab's nearest atom, with z along the outward normal.", "cell_ang": [[10.844, 0.0, 0.0], [-5.422, 9.391, 0.0], [0.0, 0.0, 29.0]], "adsorbate": ["Si -1.14 0.62 4.02", "Cl -2.91 -0.30 3.75", "Cl 0.25 -0.14 2.69", "Cl -1.26 2.61 3.81", "Cl -0.41 0.17 5.86"], "nearest_atoms_of_the_slab": ["Ir 0.00 0.00 0.00", "O -2.71 1.56 1.20", "O 2.71 1.56 1.22", "O 0.00 -3.13 1.22", "Ir 2.73 -0.07 0.02", "Ir 1.42 -2.33 0.02", "Ir -2.72 -0.08 0.02", "Ir -1.29 2.40 0.02", "Ir 1.30 2.39 0.02", "Ir -1.42 -2.32 0.02"]}}, "as_the_other_functionals_relaxed_it": {"rev-vdW-DF2": {"lattice_longer_by_percent": 0.6, "bond_from_its_Cl_to_Ir_ang": 2.8}, "vdW-DF2": {"lattice_longer_by_percent": 4.0, "binding": "No atom of it is within bonding distance of the surface, and it has no ordinary hydrogen bond.", "distance_from_its_Cl_to_Ir_ang": 3.39}}, "orbital_levels_from_the_vacuum_eV": {"about": "An empty level within 1.2 eV of the vacuum is left out.", "r²SCAN+rVV10": {"free_adsorbate": {"highest_filled": -8.47, "lowest_empty": -1.39}}}, "runs_below": "They are those on the slab with its adsorbate, and any that ran out of memory. The references' had like inputs, and are left out with their warnings. The first steps were stopped after six on purpose, which the DFT code can call a failure.", "run_times": ["relaxations with a learned potential, and not DFT (73 atoms): 26 s on one shared H100.", "search for poses with the learned potential PET-MAD-S 1.6.0 and D3 (73 atoms): 499 s on 16 vCPUs (Intel Xeon).", "r²SCAN+rVV10 first steps from several poses in the DFT code, 4 runs (73 atoms): 318 to 710 s each on 8 vCPUs (AMD EPYC).", "r²SCAN+rVV10 relaxation, 5 runs (73 atoms): 113 to 428 s each on 8 vCPUs (AMD EPYC, Intel Xeon).", "r²SCAN+rVV10 forces at displaced structures, for vibrations, in the DFT code (73 atoms): 2,716 s on 8 vCPUs (AMD EPYC).", "r²SCAN+rVV10 single point, 2 runs (73 atoms): 602 to 649 s each on 8 vCPUs (AMD EPYC, Intel Xeon).", "rev-vdW-DF2 relaxation, 2 runs (73 atoms): 143 to 210 s each on 8 vCPUs (AMD EPYC).", "rev-vdW-DF2 single point, 2 runs (73 atoms): 103 to 244 s each on 8 vCPUs (AMD EPYC, Intel Xeon).", "vdW-DF2 relaxation, 2 runs (73 atoms): 341 to 583 s each on 8 vCPUs (AMD EPYC).", "vdW-DF2 single point, 2 runs (73 atoms): 124 to 322 s each on 16 vCPUs (Intel Xeon)."]}